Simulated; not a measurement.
{"formula": "La2O(CN2)2", "space_group": "C2/c", "property": "surface energy and band edges", "of": {"face": "(1 0 0)", "termination": "N, with C at 0.73 Å beneath it as cut"}, "method": {"name": "r²SCAN on a slab, with HSE06 for the band edges that are marked so", "program": "dft", "known_error": "In our tests on ten faces, ionisation energies were on average 0.4 eV off in HSE06 and 0.8 in r²SCAN, and up to 1.1 and 1.7 too low (MgO), and seven faces' affinities 0.3 and 0.4 eV off on average, and up to 0.9 and 1.2; the surface energy is untested."}, "notes": ["The band edges are the crystal's own, and leave out the face's states in the gap.", "The cut breaks 10.5 La–N (2.65 Å) bonds per nm², for the two new faces together.", "The slab is bare and stoichiometric. A learned potential (PET-OMat) chose its cut and starting positions, from which r²SCAN relaxed it, with its middle held. A reconstruction may have been missed.", "The remaining notes are on the crystal's structure and ground state.", "The gap in r²SCAN is typically 20 to 30% too narrow, by our tests."], "structure": {"cell": {"a": 13.54, "b": 6.262, "c": 6.108, "beta": 104.76}, "sites": [["La", "8f", 0.1006, 0.2146, 0.0754], ["C", "8f", 0.1526, 0.2736, 0.6116], ["O", "4e", 0, 0.9741, 0.25], ["N", "8f", 0.0922, 0.3823, 0.4705], ["N", "8f", 0.2084, 0.1582, 0.7523]], "relaxed_in": "r²SCAN", "starting_structure": "a measured one from the Crystallography Open Database", "slab": {"atoms": 54, "thickness_A": 19.6, "surface_cell": {"a": 6.11, "b": 6.26, "gamma": 90.0}}}, "values": {"surface_energy_J_per_m2": 0.53, "ionisation_energy_eV": 6.73, "electron_affinity_eV": 3.04, "ionisation_energy_hse06_eV": 7.25, "electron_affinity_hse06_eV": 2.71, "gap_at_face_eV": 3.46, "filled_surface_states_above_valence_top_eV": 0.23, "tensile_surface_stress_averaged_over_directions_N_per_m": 1.0, "outer_atoms_move_out_from_slab_middle_A": {"N": -0.11}}, "ground_state": {"method": "r²SCAN", "program": "dft", "energy_above_hull_meV_per_atom": 0, "magnetic_order": "none"}, "run_times": {"this_property": ["The learned potential PET-OMat, first guess at the structure, which DFT may not use (18 atoms): 7 s on 4 vCPUs (Intel Xeon).", "The learned potential PET-OMat, screening and relaxations of candidate slabs, 3 runs (at most 128 atoms): from 1.9 min (1 face) to 6.6 min (14 faces) on 16 vCPUs, summing to 11 min.", "r²SCAN relaxation in a fixed cell (36 atoms, 9 k-points, cell with vacuum, 7 steps): 18 s on 16 vCPUs (AMD EPYC).", "r²SCAN single point (36 atoms, 16 k-points, cell with vacuum): 12 s on 16 vCPUs (AMD EPYC).", "r²SCAN single point (18 atoms, 4×4×4 k-mesh): 14 s on 4 vCPUs (AMD EPYC).", "r²SCAN relaxation in a fixed cell, 5 runs (cell with vacuum): from 22 s (54 atoms, 6 k-points, 7 steps) to 39 s (54 atoms, 9 k-points, 7 steps) on 16 vCPUs (AMD EPYC), summing to 2.4 min.", "r²SCAN single point, 6 runs (cell with vacuum): from 11 s (54 atoms, 4 k-points) to 22 s (72 atoms, 12 k-points) on 16 vCPUs (AMD EPYC), summing to 98 s.", "r²SCAN single point, 4 runs: from 17 s to 25 s (both of those: 36 atoms, 4 k-points, cell with vacuum) on 4 vCPUs (AMD EPYC), summing to 76 s.", "r²SCAN single point with band energies, 3 runs (cell with vacuum): from 39 s (54 atoms, 16 k-points, bands at 16 k-points) to 63 s (72 atoms, 12 k-points, bands at 20 k-points) on 16 vCPUs (AMD EPYC), summing to 2.5 min.", "r²SCAN single point with band energies, 2 runs (18 atoms, bands at 1 k-point): 8 s (24 k-points) and 10 s (32 k-points) on 4 vCPUs (AMD EPYC).", "HSE06 single point with band energies (18 atoms, 24 k-points, bands at 4 k-points): 13 s on 16 vCPUs (AMD EPYC).", "HSE06 single point, 3 runs (4 k-points, cell with vacuum): from 22 s (36 atoms) to 39 s (54 atoms) on 16 vCPUs (AMD EPYC), summing to 92 s.", "Together these used 5.4 vCPU-hours.", "These runs were for 3 cuts of its faces together."]}}